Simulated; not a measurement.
{"formula": "IrCu5Zn6", "space_group": "Cmmm", "property": "plasma frequency and Fermi velocity", "method": {"name": "r²SCAN", "program": "The DFT code and BoltzTraP2 26.3.1", "known_error": "In our tests on 28 metals, its plasma frequencies missed the measured ones by 13% in the median and were mostly too high, most of all in the magnets Fe and FeSn, at 1.7 and 2.6 times the measured."}, "notes": ["BoltzTraP2 interpolated the bands from 1463 irreducible k-points. The sums over the Fermi surface are at 300 K, without spin–orbit coupling. The plasma frequency is Drude's, unscreened. All electrons are taken to have one mean free path λ, which isn't calculated. Correlations that make electrons heavier are left out."], "structure": {"cell": {"a": 3.772, "b": 11.374, "c": 7.104}, "sites": [["Ir", "2a", 0, 0, 0], ["Cu", "2d", 0, 0, 0.5], ["Cu", "4i", 0, 0.3295, 0], ["Cu", "4j", 0, 0.33, 0.5], ["Zn", "4l", 0, 0.5, 0.2542], ["Zn", "8n", 0, 0.1664, 0.2522]], "relaxed_in": "r²SCAN", "starting_structure": "a calculated one from the Alexandria database"}, "values": {"plasma_frequency_eV": 5.58, "rms_fermi_velocity_1e5_m_per_s": 7.03, "resistivity_times_mean_free_path_1e-16_ohm_m2": 11.9, "lowest_plasma_frequency_eV": 5.06, "highest_plasma_frequency_eV": 6.12, "resistivity_times_mean_free_path_along_best_axis_1e-16_ohm_m2": 10.0, "resistivity_times_mean_free_path_along_worst_axis_1e-16_ohm_m2": 13.7}, "ground_state": {"method": "r²SCAN", "program": "dft", "energy_above_hull_meV_per_atom": 33, "magnetic_order": "none"}, "notes_on_the_results": {"notes": ["The plasma frequency is 6.12 eV along a, 5.52 along c and 5.06 along b, with a root mean square of 5.58. On their own k-mesh, these sums have 0.31 states per eV and atom at the Fermi level.", "The resistivity times λ is 10.0 × 10⁻¹⁶ Ω m² along a, 12.6 along c and 13.7 along b, with a harmonic mean of 11.9."]}, "run_times": {"this_property": ["r²SCAN single point with band energies, 8 runs (12 atoms, 288 k-points): from 10 s (bands at 99 k-points) to 28 s (bands at 320 k-points) on 16 vCPUs (AMD EPYC), summing to 2.8 min.", "BoltzTraP2, band interpolation and Boltzmann transport, 4 runs (12 atoms, 6 bands): from 12 s (99 irreducible k-points) to 20 s (1,463 irreducible k-points) on 4 vCPUs (Intel Xeon), summing to 56 s.", "Together these used 49 vCPU-minutes."]}}